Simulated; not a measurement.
{"formula": "Cu3AuGe", "space_group": "Cmcm", "property": "optical response and colour of a metal", "method": {"name": "r²SCAN", "program": "dft", "known_error": "In our tests on 21 metals, its reflectance near 633 nm missed the measured one by 4 percentage points in the median, but by 19 to 28 in copper, TiN and AuAl₂, and in an earlier test by 38 in VN."}, "notes": ["The spectrum is that of independent particles, without local fields or spin–orbit coupling. The free electrons' damping isn't calculated, but taken as 0.1 eV. The transitions between bands are smeared by 0.1 eV, and their lifetimes, which would smooth peaks and dips, are left out.", "A reflectance is a flat surface's at normal incidence, and the colour is that of its mirror reflection in daylight. They and ε are means over polarisations. The film is free-standing and has that mean ε, and the sunlight is AM1.5G. The sphere is far smaller than the wavelength, and a value for a range is a mean over photon energy.", "r²SCAN puts the filled d bands of Cu and Au too high, so any transitions from them begin too low, in a true metal by some tenths of an eV.", "The lowest plasmon is taken as the first energy at which ε₁ rises through zero with an ε₂ under 2, or under 5 if that zero is sharp. The strongest peak of energy loss can lie far higher. Over 8 eV ε₁ often grazes zero, so the plasmon can be many eV wide, and another zero could have counted. Its energy hasn't been tested against measurement."], "structure": {"cell": {"a": 3.899, "b": 13.075, "c": 5.408}, "sites": [["Cu", "4c", 0, 0.2024, 0.25], ["Cu", "8f", 0, 0.3817, 0.5028], ["Au", "4c", 0, 0.0064, 0.25], ["Ge", "4c", 0, 0.8082, 0.25]], "relaxed_in": "r²SCAN", "starting_structure": "a calculated one from the Alexandria database"}, "values": {"unscreened_plasma_energy_of_free_electrons_eV": 6.56, "least_unscreened_plasma_energy_over_polarisations_eV": 6.15, "polarisation_of_plasmon_and_onset": "along a", "lowest_plasmon_eV": 13.55, "interband_onset_eV": null, "reflectance_percent": {"450 nm": 53, "550 nm": 60, "633 nm": 71, "650 nm": 73}, "permittivity_at_633_nm": {"ε1": -13, "ε2": 14}, "interband_ε2": {"0.5 eV": 35, "0.75 eV": 30, "1 eV": 41, "1.25 eV": 35, "1.5 eV": 29, "2 eV": 13, "3 eV": 12, "5 eV": 6.6}, "plasmonic_quality_−ε1/ε2_at_633_nm": 0.97, "colour_CIELAB": {"L*": 82, "a*": 6, "b*": 8, "C*": 10}, "sunlight_absorbed_by_an_opaque_piece_percent": 30, "daylight_through_a_10_nm_film_percent": 31, "width_of_hyperbolic_range_eV": 0.0, "absorption_of_a_small_sphere_in_water_um2_per_um3": {"400 to 700 nm": 19, "700 to 1350 nm": 3.3}, "mean_interband_ε2_from_800_to_2500_nm": 35}, "ground_state": {"method": "r²SCAN", "program": "dft", "energy_above_hull_meV_per_atom": 89, "magnetic_order": "none"}, "notes_on_the_results": {"notes": ["The free electrons' plasma energy is 6.56 eV (6.8 along a, 6.1 along b and 6.7 along c). The plasmon is given for light polarised along a, where the crystal conducts best. With the transitions between bands, the lowest plasmon lies at 13.55 eV, where that polarisation's ε₁ rises through zero and ε₂, with the free electrons' part, is 1.6.", "Up to 8 eV, the mean ε₂ of the transitions between bands has a local peak of 42 at 1.0 eV. For light polarised along a, the ε₂ of the transitions between bands is already over 1 at 0.3 eV, the lowest energy that is looked at, so no onset is given. A clear window, in which it stays under 1 just above the plasmon, is looked for only where the plasmon lies under 5 eV.", "The absorption of a small sphere of it in water has no strong, clear peak between 0.5 and 5 eV, but rises to 75 μm² per μm³ by 5 eV. The sphere's plasmon needs ε₁ near −3.5 and a small ε₂."]}, "run_times": {"this_property": ["r²SCAN single point with independent-particle optics (10 atoms, 480 k-points, 240-point k-mesh for the optics, 136 bands, k·p interpolation between the k-points): 75 s on 4 vCPUs (AMD EPYC)."]}}